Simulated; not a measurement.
{"material": "amorphous Al₅₀Si₅₀ oxynitride with 8% N", "family": "silicate glasses and oxynitrides", "design": {"base": "Si", "second": "Al", "second_percent": 50, "third": null, "third_percent": 0, "fourth": null, "fourth_percent": 0, "nitrogen": 8}, "nominal_atomic_percent": {"Al": 18.64, "N": 5.02, "O": 57.71, "Si": 18.64}, "method": "One cell of this glass, which learned potentials quenched from the melt and DFT then relaxed. One cell's values scatter about the glass's. Springs kept the hot anions from pairing. So fast a quench leaves more disorder than a real glass has, and the composition may really crystallise or unmix. VASP then calculated the cells in r²SCAN+rVV10 at one k-point, without spin. A learned potential proposes how the ions follow a strain or a field, and directions in which it slides are pinned. That can leave one cell's modulus a fifth too high. The moduli are Voigt's averages, an upper bound. Neighbours are counted within 1.32 times the cation's usual distance to its three nearest anions, and their means are over the cations. The mean bond length averages each kind of bond's median. The formation energy is from the elements' crystals and molecules, with no correction. The electrons' responses are plain r²SCAN's. The spectrum is of independent electrons on a finer mesh, with the empty bands raised by HSE06's shift. Tauc's line is fitted where α is 30,000 to 200,000 per cm, and no gap is given where it ends well below the cells' lowest transitions. The index is at 633 nm, from ε∞ in a finite field, with that spectrum's dispersion.", "check_against_measurements": {"summary": "Against measurements on dense films and bulk glasses of oxides and oxynitrides, this method's mean error, and its root-mean-square error in a change, were: density 1% low and 5% (45 cases); Young's modulus 18% low and 21% (29 cases); index 1% high and 3% (34 cases); dielectric constant κ 3% low and 37% (76 cases); Tauc gap 13% low and 23% (31 cases, and 1 with no value). Over amorphous materials of all sorts, they were 1% high and 2% for 50 bond lengths, and 1% high and 13% for 53 coordination numbers. No formation energy or thermal conductivity was compared.", "properties": {"density": {"bar": "met", "least_change_taken_as_resolved": "12%"}, "Young's modulus": {"bar": "missed, with an error in a change of 21% (23% among films), against a bar of 11% and 64% for predicting no change", "least_change_taken_as_resolved": "26%"}, "refractive index": {"bar": "missed, with an error in a change of 4.1% among films, against a bar of 3.5% and 19% for predicting no change", "least_change_taken_as_resolved": "7%"}, "dielectric constant κ": {"bar": "missed, with an error in a change of 37% (45% among films), against a bar of 15% and 90% for predicting no change", "least_change_taken_as_resolved": "45%"}, "Tauc gap": {"bar": "missed, with an error in a change of 23%, against a bar of 9% and 39% for predicting no change", "least_change_taken_as_resolved": "26%"}, "mean bond length": {"bar": "missed, with an error in a change of 2.7% among films, against a bar of 2% and 22% for predicting no change", "least_change_taken_as_resolved": "4%"}, "mean coordination number": {"bar": "missed, with an error in a change of 13% (15% among films), against a bar of 10% and 69% for predicting no change", "least_change_taken_as_resolved": "17%"}}}, "atoms_in_the_cell": {"Al": 19, "N": 5, "O": 59, "Si": 19}, "density_g_per_cm3": 2.8, "youngs_modulus_gpa": 114.779, "mean_coordination": 4.237, "mean_bond_length_angstrom": 1.728, "formation_energy_ev_per_atom": -2.883, "bulk_modulus_gpa": 79.485, "shear_modulus_gpa": 45.572, "failures": [], "structure_from_the_learned_potential": {"cubic_cell_side_angstrom": 10.714, "positions_angstrom": {"Al": [[2.85, 8.518, 5.886], [10.074, 2.144, 0.153], [0.49, 4.454, 1.976], [8.311, 0.086, 4.587], [8.99, 3.422, 6.591], [2.959, 0.361, 4.361], [0.0, 0.863, 5.943], [2.916, 5.413, 5.943], [1.822, 10.565, 1.044], [6.551, 9.92, 2.2], [0.681, 8.6, 10.152], [0.125, 6.738, 5.982], [4.005, 3.056, 5.022], [0.447, 1.243, 2.891], [5.438, 6.268, 5.641], [4.465, 8.226, 3.358], [7.373, 8.024, 4.773], [0.77, 9.526, 4.138], [1.429, 0.734, 8.783]], "N": [[1.768, 10.564, 2.951], [7.681, 10.397, 8.481], [0.554, 3.088, 3.232], [5.383, 8.537, 1.817], [7.699, 10.284, 0.794]], "O": [[2.97, 1.024, 8.111], [2.481, 3.442, 0.711], [0.316, 5.34, 4.846], [0.234, 7.787, 2.977], [4.565, 4.667, 5.716], [8.814, 7.127, 4.242], [7.847, 1.575, 3.815], [8.623, 7.79, 1.699], [4.935, 2.745, 1.523], [7.103, 6.457, 6.21], [2.936, 7.429, 3.072], [1.617, 8.538, 0.986], [10.695, 0.544, 7.743], [9.585, 5.38, 2.275], [6.397, 4.197, 9.152], [5.504, 6.263, 10.572], [9.154, 1.055, 9.789], [1.373, 10.199, 9.975], [0.281, 1.026, 1.177], [3.418, 1.997, 3.529], [1.522, 0.095, 5.481], [5.353, 2.322, 7.628], [1.95, 4.665, 9.082], [7.039, 8.106, 10.388], [3.652, 6.524, 8.458], [7.374, 4.139, 2.904], [3.202, 0.896, 0.674], [10.602, 2.745, 5.821], [5.254, 10.531, 7.261], [5.771, 7.354, 4.283], [9.33, 5.003, 7.125], [3.084, 8.871, 7.573], [3.753, 9.442, 4.627], [5.709, 8.184, 7.829], [0.097, 3.953, 0.294], [4.368, 8.549, 10.008], [0.901, 2.243, 9.567], [7.722, 6.306, 8.757], [8.598, 2.345, 7.838], [9.497, 7.424, 6.89], [1.577, 6.025, 6.97], [8.837, 2.867, 1.209], [8.957, 0.505, 6.204], [1.422, 5.874, 1.658], [7.562, 9.505, 3.639], [7.779, 5.199, 0.44], [7.726, 3.643, 5.453], [3.724, 6.95, 5.738], [3.879, 1.436, 5.747], [7.267, 9.265, 6.043], [10.128, 0.122, 4.094], [1.144, 7.223, 9.264], [5.596, 2.815, 4.081], [6.52, 1.639, 10.017], [4.244, 2.839, 9.782], [5.458, 0.422, 2.83], [1.115, 8.211, 5.385], [2.321, 3.847, 5.28], [9.693, 8.705, 10.251]], "Si": [[4.911, 1.881, 2.863], [0.708, 3.765, 4.754], [9.462, 7.009, 2.8], [6.55, 9.579, 7.451], [8.353, 8.729, 0.384], [5.523, 7.879, 0.285], [6.83, 5.571, 9.897], [7.62, 0.444, 10.07], [8.973, 0.775, 7.943], [3.714, 2.386, 0.505], [1.664, 7.37, 2.13], [5.723, 2.756, 9.145], [4.192, 8.103, 8.462], [1.461, 3.638, 10.18], [4.317, 1.102, 7.283], [7.268, 3.031, 4.087], [8.381, 6.304, 7.282], [2.062, 6.182, 8.554], [8.337, 4.314, 1.632]]}}, "structure_relaxed_by_dft": {"cubic_cell_side_angstrom": 10.69, "positions_angstrom": {"Al": [[2.839, 8.507, 5.871], [10.052, 2.134, 0.148], [0.507, 4.43, 1.958], [8.26, 0.059, 4.619], [8.986, 3.429, 6.59], [2.947, 0.364, 4.344], [10.681, 0.858, 5.925], [2.898, 5.404, 5.905], [1.814, 10.534, 1.043], [6.536, 9.894, 2.199], [0.683, 8.576, 10.127], [0.113, 6.719, 5.967], [3.991, 3.053, 5.008], [0.423, 1.221, 2.889], [5.423, 6.254, 5.639], [4.452, 8.211, 3.362], [7.356, 7.994, 4.761], [0.76, 9.494, 4.127], [1.432, 0.719, 8.752]], "N": [[1.754, 10.529, 2.941], [7.668, 10.374, 8.465], [0.54, 3.07, 3.216], [5.366, 8.517, 1.819], [7.691, 10.254, 0.801]], "O": [[2.974, 1.023, 8.096], [2.462, 3.431, 0.714], [0.327, 5.338, 4.813], [0.236, 7.765, 2.958], [4.551, 4.658, 5.704], [8.807, 7.107, 4.245], [7.826, 1.562, 3.836], [8.596, 7.751, 1.696], [4.927, 2.757, 1.517], [7.095, 6.472, 6.197], [2.926, 7.413, 3.079], [1.624, 8.515, 0.979], [10.673, 0.53, 7.723], [9.579, 5.358, 2.27], [6.392, 4.187, 9.146], [5.476, 6.249, 10.55], [9.133, 1.045, 9.771], [1.372, 10.171, 9.949], [0.277, 1.017, 1.171], [3.405, 1.998, 3.513], [1.521, 0.108, 5.471], [5.349, 2.324, 7.602], [1.947, 4.641, 9.042], [7.016, 8.086, 10.359], [3.65, 6.51, 8.436], [7.375, 4.13, 2.918], [3.202, 0.887, 0.677], [10.575, 2.746, 5.813], [5.25, 10.509, 7.226], [5.754, 7.337, 4.279], [9.345, 5.025, 7.084], [3.069, 8.861, 7.557], [3.75, 9.429, 4.618], [5.701, 8.168, 7.796], [0.087, 3.942, 0.279], [4.359, 8.547, 9.98], [0.898, 2.224, 9.535], [7.718, 6.285, 8.741], [8.605, 2.371, 7.855], [9.484, 7.448, 6.884], [1.569, 6.015, 6.944], [8.81, 2.855, 1.197], [8.923, 0.541, 6.205], [1.435, 5.85, 1.638], [7.54, 9.468, 3.623], [7.757, 5.207, 0.459], [7.703, 3.644, 5.471], [3.712, 6.943, 5.726], [3.87, 1.43, 5.724], [7.274, 9.274, 6.007], [10.09, 0.099, 4.106], [1.137, 7.19, 9.255], [5.583, 2.817, 4.075], [6.49, 1.623, 9.999], [4.225, 2.843, 9.756], [5.448, 0.424, 2.819], [1.109, 8.188, 5.366], [2.313, 3.832, 5.262], [9.673, 8.679, 10.231]], "Si": [[4.901, 1.884, 2.854], [0.701, 3.754, 4.732], [9.446, 6.982, 2.796], [6.547, 9.564, 7.426], [8.333, 8.699, 0.387], [5.5, 7.864, 0.289], [6.814, 5.567, 9.885], [7.601, 0.435, 10.057], [8.957, 0.787, 7.939], [3.704, 2.382, 0.504], [1.668, 7.345, 2.121], [5.709, 2.752, 9.123], [4.184, 8.09, 8.436], [1.453, 3.621, 10.143], [4.313, 1.103, 7.256], [7.254, 3.023, 4.102], [8.375, 6.314, 7.267], [2.059, 6.163, 8.527], [8.322, 4.304, 1.634]]}}, "run_times": ["melt and quench on the learned potential PET-MAD-S 1.6 (with VASP's single points, to correct its pressure), 6 runs (102 atoms): 4,605 to 7,487 s each on 4 vCPUs (AMD EPYC).", "r²SCAN+rVV10 relaxation in VASP, 6 runs (102 atoms): 243 to 564 s each on 16 vCPUs (AMD EPYC, Intel Xeon).", "r²SCAN response to a field in VASP, 4 runs (102 atoms): 932 to 1,365 s each on 16 vCPUs (AMD EPYC).", "r²SCAN+rVV10 force constants in VASP, 4 runs (102 atoms): 320 to 541 s each on 16 vCPUs (AMD EPYC, Intel Xeon).", "r²SCAN+rVV10 elastic constants in VASP, 5 runs (102 atoms): 623 to 928 s each on 16 vCPUs (AMD EPYC, Intel Xeon).", "HSE06 levels in VASP, 4 runs (102 atoms): 96 to 162 s each on 16 vCPUs (AMD EPYC).", "r²SCAN optical spectrum in VASP, 4 runs (102 atoms): 446 to 695 s each on 16 vCPUs (AMD EPYC, Intel Xeon).", "r²SCAN response to a field in VASP (again, by damped steps, as the Born charges had missed their sum rule), 2 runs (102 atoms): 886 to 2,041 s each on 16 vCPUs (AMD EPYC).", "r²SCAN+rVV10 elastic constants in VASP, with no result: 918 s on 16 vCPUs (Intel Xeon)."]}